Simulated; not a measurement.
{"reaction": "Zr(NMe2)4 + HF → ZrF(NMe2)3 + HNMe2", "what": "Exchange of NMe2 in tetrakis(dimethylamido)zirconium (TDMAZ) with HF, in the gas", "ligands": {"NMe2": "dimethylamido"}, "about": "Each species is calculated as one uncharged molecule in vacuum, in its lowest form found, whatever its form in a real solid, liquid or vapour. Molecules are chosen to fill series, and some have never been made.", "series": ["Exchange of NMe2 in M(NMe2)4 with HF, in the gas", "Exchange of X in ZrX4 with HF, in the gas", "Exchange of NMe2 in Zr(NMe2)4 with a co-reactant, in the gas"], "method": {"program": "The DFT code, in Gaussian basis sets, with all electrons and scalar relativity (X2C).", "structures": "Shapes, conformers and spins were searched with the learned potential OrbMol-v2. The lowest few of each spin were then relaxed in PBE0-D3(BJ), which also gave the harmonic vibrations. That used x2c-TZVPPall on C and H, and the energies' basis on other atoms.", "energies": "Single points on those structures, each with a search for lower electronic states, in x2c-TZVPPall (quadruple zeta from K on) with added diffuse functions, and with no counterpoise correction. Open shells are unrestricted, and so is a singlet where that lowers it. Each species has the spin that is lowest in ωB97M-V, which is the main method. ωB97M(2) is a double hybrid.", "CCSD(T)": "On restricted Hartree–Fock orbitals, in x2c-TZVPPall, plus MP2's change on going to x2c-QZVPPall with added diffuse functions. Hf to Hg instead have cc-pwCVTZ-PP and cc-pwCVQZ-PP, with core potentials. The valence is correlated, with any shells just under it, and the rest is frozen. It isn't extrapolated to a complete basis.", "thermal_terms": "An ideal gas at 1 bar, of rigid rotors with PBE0-D3(BJ)'s unscaled harmonic vibrations. The entropy of modes under about 100 cm⁻¹ is damped by Grimme's formula. Only one conformer counts, so entropies and free energies of floppy molecules are rough. All the methods share these terms, and the spin–orbit shift.", "charges_and_bond_orders": "Intrinsic charges and spin populations come from the DFT code's own form of intrinsic atomic orbitals, and bond orders are Wiberg–Mayer indices in similar orbitals.", "spin_orbit_coupling": "Its shift is that of self-consistent two-component PBE0, in a triple-zeta basis with spin–orbit core potentials on heavy atoms. A light degenerate radical has its first-order lowering instead, and a free F, Cl or Br atom has its hydride's shift plus that lowering (an atom's from the DFT code's built-in PBE atom)."}, "check_against_measurements": "This reaction counts as unchecked, as the check had too few cases like it. On 30 measured exchange enthalpies (nearly all the mean, per ligand, of replacing all of a centre's halides, methyls or hydrides with HF or water), ωB97M-V is off by a mean of 5 kJ/mol (11%), and passes the marks that were set beforehand.", "check_of_the_search": "Of 139 random reactions that were searched again, with 2.5 times the effort and other random starts, 0 of 263 species and 2 of 32 saddles came out over 4 kJ/mol lower. The largest fall in a barrier was 41 kJ/mol (13%). The reaction enthalpies moved by a mean of 0.1 kJ/mol (0.04%). That leaves out 1 whose repeat hadn't ended.", "products_less_reactants": {"enthalpy_at_298_K_kJ_per_mol": {"ωB97M-V": -122.8, "PBE0-D3(BJ)": -116.3, "r²SCAN-D4": -124.7, "ωB97M(2)": -120.1, "CCSD(T)": -111.7}, "agreement": "The 5 values agree on its sign. They span 13 kJ/mol, or 11% of ωB97M-V's.", "its_parts_kJ_per_mol": {"ωB97M-V electronic energy": -129.6, "spin–orbit shift": 0.0, "PBE0-D3(BJ) zero-point energy": 11.9, "heating to 298 K": -5.1}, "PBE0-D3(BJ)_entropy_at_298_K_J_per_mol_K": 26, "ωB97M-V_Gibbs_energy_at_1_bar_kJ_per_mol": {"298 K": -131, "500 K": -137, "700 K": -143}, "D3(BJ)_dispersion's_part_of_PBE0's_value_kJ_per_mol": 15.3}, "barrier": {"path": "One step, in the reactant's spin, in which one molecule of the co-reactant binds to the centre, and passes a hydrogen to the leaving ligand's donor atom. No other mechanism was searched, and one may be faster. Any complex of the two reactants isn't calculated here. Where a Lewis acid meets a base such as NH3 or H2O, the barrier from their complex can be higher by 100 kJ/mol or more.", "search": "It's the lowest found in 40 tries with the learned potential OrbMol-v2, refined in PBE0-D3(BJ). Only the potential's own saddle, which lies close by, was followed downhill to both sides.", "check_against_measurements": "This kind of step is unchecked, as the check had no such case. A check on 9 measured activation energies (of β-hydride elimination from alkyls of B, Al and Ga, and of the decay of SiH4, Si2H6 and GeH4) missed its marks, as only 5 gave a saddle in PBE0. With ωB97M-V added for such saddles, 9 of the same cases give one, and ωB97M-V is off by a mean of 10 kJ/mol (6.3%), and most on Si2H6, whose saddle lies under its products. Its changes between like molecules are 83% off, and too few are clear for a verdict.", "notes": ["The saddle lies below the separate reactants, which first bind to each other."], "from_the_separate_reactants_to_the_saddle_without_tunnelling": {"enthalpy_at_298_K_kJ_per_mol": {"ωB97M-V": -50.7, "PBE0-D3(BJ)": -55.0, "r²SCAN-D4": -61.1, "ωB97M(2)": -49.3, "CCSD(T)": -48.0}, "agreement": "The 5 values agree on its sign. They span 13 kJ/mol, or 26% of ωB97M-V's.", "its_parts_kJ_per_mol": {"ωB97M-V electronic energy": -53.0, "spin–orbit shift": 0.0, "PBE0-D3(BJ) zero-point energy": 8.8, "heating to 298 K": -6.6}, "PBE0-D3(BJ)_entropy_at_298_K_J_per_mol_K": -152, "ωB97M-V_Gibbs_energy_at_1_bar_kJ_per_mol": {"298 K": -5, "500 K": 25, "700 K": 56}, "D3(BJ)_dispersion's_part_of_PBE0's_value_kJ_per_mol": -9.9}, "saddle_in_PBE0-D3(BJ)": {"imaginary_wavenumber_cm⁻¹": 68, "breaking": [{"bond": "F–H", "length_Å": 1.03, "order": 0.5}, {"bond": "Zr–N", "length_Å": 2.167, "order": 0.62}], "forming": [{"bond": "N–H", "length_Å": 1.45, "order": 0.3}, {"bond": "Zr–F", "length_Å": 3.066, "order": 0.05}], "moving_hydrogen's_intrinsic_charge_e": 0.39, "centre's_intrinsic_charge_e": 1.41, "atoms_Å": "Zr 0.000 0.000 0.000; C -2.047 0.063 -2.384; N -1.374 0.730 -1.300; C -1.948 2.015 -0.993; H -3.105 -0.115 -2.151; H -2.001 0.653 -3.310; H -1.586 -0.905 -2.587; H -1.870 2.711 -1.841; H -1.428 2.488 -0.150; H -3.010 1.939 -0.723; C 2.284 -2.056 -0.637; N 0.881 -1.745 -0.554; C 0.049 -2.856 -0.960; H 2.577 -2.329 -1.660; H 2.893 -1.200 -0.339; H 2.550 -2.903 0.012; H -1.012 -2.624 -0.827; H 0.255 -3.749 -0.354; H 0.218 -3.126 -2.012; C 2.452 1.127 1.254; N 1.459 1.396 0.243; C 1.656 2.670 -0.397; H 2.276 0.156 1.733; H 2.444 1.884 2.050; H 3.468 1.100 0.835; H 0.894 2.841 -1.158; H 1.611 3.500 0.323; H 2.636 2.724 -0.891; C -1.521 0.817 2.626; N -0.843 -0.288 1.975; C -0.148 -1.119 2.942; H -2.083 1.407 1.899; H -2.241 0.458 3.374; H -0.818 1.487 3.139; H 0.341 -1.956 2.440; H 0.617 -0.557 3.494; H -0.844 -1.535 3.682; F -2.462 -1.676 0.731; H -1.851 -1.118 1.344"}}, "rates": {"method": "Transition-state theory for this one path, with no tunnelling or recrossing, for a free precursor molecule in 100 Pa of the co-reactant. It's capped where the step or its reverse would outrun the collisions of hard spheres 5 Å across. Where the two bind by over about 90 kJ/mol, most of the precursor can be held as their complex, and reacts more slowly than this. It's the forward rate alone, in the high-pressure limit, so a small molecule at a reactor's pressure can be far slower, and a surface far faster. The rates aren't checked against measurements, and an error of 10 kJ/mol changes one 8-fold at 300 °C. The methods share their entropies, whose error can be tenfold too, and isn't in the spread.", "200 °C": "In every method it's at the cap that the reactants' meeting sets, 10^6.9 per s, so the energies don't limit it.", "300 °C": {"log10_of_the_rate_per_s": {"ωB97M-V": 6.7, "PBE0-D3(BJ)": 6.9, "r²SCAN-D4": 6.9, "ωB97M(2)": 6.6, "CCSD(T)": 6.5}, "spread_across_methods_in_powers_of_ten": 0.4, "at the cap that the reactants' meeting sets": ["PBE0-D3(BJ)", "r²SCAN-D4"], "in_ωB97M-V": {"set_by": "the saddle", "ΔH_kJ_per_mol": -53, "log10_of_the_prefactor_of_exp(−ΔH/RT)_per_s": 1.9}}, "400 °C": {"log10_of_the_rate_per_s": {"ωB97M-V": 6.1, "PBE0-D3(BJ)": 6.4, "r²SCAN-D4": 6.9, "ωB97M(2)": 6.0, "CCSD(T)": 5.9}, "spread_across_methods_in_powers_of_ten": 1.0, "at the cap that the reactants' meeting sets": ["r²SCAN-D4"], "in_ωB97M-V": {"set_by": "the saddle", "ΔH_kJ_per_mol": -53, "log10_of_the_prefactor_of_exp(−ΔH/RT)_per_s": 2.0}}}, "species": [{"species": "Zr(NMe2)4", "name": "tetrakis(dimethylamido)zirconium (TDMAZ)", "formula": "C8H24N4Zr", "spin": "singlet", "starts_relaxed": {"by the learned potential": 32, "by DFT, until clearly higher": 2}, "in_PBE0-D3(BJ)": {"bonds_to_the_centre": [{"ligand": "NMe2", "count": 4, "distances_Å": {"Zr–N": 2.047}, "bond_order": 0.94, "relaxed_force_constant_N_per_m": 269, "ligand's_intrinsic_charge_e": -0.34}], "angles_degrees": {"N–Zr–N": [108, 109, 110, 111]}, "centre's_charge_e": {"intrinsic": 1.39, "Bader": 2.39}, "dipole_moment_D": 0.2, "highest_filled_level_eV": -5.68, "orbital_gap_eV": 5.37, "zero_point_energy_kJ_per_mol": 851.0, "entropy_at_298_K_J_per_mol_K": 625, "strongest_harmonic_infrared_bands_[cm⁻¹,km/mol]": [[541, 218], [984, 569], [1287, 212], [2960, 1021], [2992, 412]], "atoms_Å": "Zr 0.000 0.000 0.000; C -2.975 0.766 -0.880; N -1.595 0.504 -1.180; C -1.305 0.581 -2.590; H -3.282 1.771 -1.206; H -3.647 0.049 -1.376; H -3.153 0.695 0.195; H -1.902 -0.133 -3.176; H -0.250 0.349 -2.787; H -1.496 1.584 -3.000; C 2.268 -2.052 -0.642; N 0.865 -1.734 -0.676; C 0.091 -2.760 -1.329; H 2.686 -2.181 -1.652; H 2.837 -1.256 -0.154; H 2.462 -2.985 -0.092; H -0.968 -2.485 -1.364; H 0.164 -3.724 -0.803; H 0.422 -2.931 -2.364; C 2.409 1.508 1.038; N 1.392 1.513 0.017; C 1.496 2.656 -0.850; H 2.286 0.649 1.708; H 2.371 2.412 1.664; H 3.422 1.449 0.613; H 0.708 2.642 -1.607; H 1.401 3.602 -0.295; H 2.463 2.687 -1.374; C -1.067 0.834 2.648; N -0.641 -0.333 1.916; C -0.687 -1.531 2.709; H -0.995 1.735 2.028; H -2.113 0.753 2.982; H -0.451 1.009 3.543; H -0.350 -2.388 2.124; H -0.043 -1.458 3.599; H -1.704 -1.745 3.067"}}, {"species": "HF", "name": "hydrogen fluoride", "formula": "HF", "smiles": "F", "spin": "singlet"}, {"species": "ZrF(NMe2)3", "name": "tris(dimethylamido)fluorozirconium", "formula": "C6H18FN3Zr", "spin": "singlet", "starts_relaxed": {"by the learned potential": 32, "by DFT, until clearly higher": 1}, "in_PBE0-D3(BJ)": {"bonds_to_the_centre": [{"ligand": "F", "count": 1, "distances_Å": {"Zr–F": 1.947}, "bond_order": 0.72, "relaxed_force_constant_N_per_m": 317, "ligand's_intrinsic_charge_e": -0.56}, {"ligand": "NMe2", "count": 3, "distances_Å": {"Zr–N": 2.033}, "bond_order": 0.99, "relaxed_force_constant_N_per_m": 292, "ligand's_intrinsic_charge_e": -0.31}], "angles_degrees": {"F–Zr–N": [111, 112], "N–Zr–N": [107]}, "centre's_charge_e": {"intrinsic": 1.5, "Bader": 2.46}, "dipole_moment_D": 2.04, "highest_filled_level_eV": -6.12, "orbital_gap_eV": 5.78, "zero_point_energy_kJ_per_mol": 644.7, "entropy_at_298_K_J_per_mol_K": 553, "strongest_harmonic_infrared_bands_[cm⁻¹,km/mol]": [[549, 162], [982, 398], [1291, 156], [2970, 638], [3008, 243]], "atoms_Å": "Zr 0.000 0.000 0.000; F 0.552 1.290 -1.350; C -1.850 1.907 1.273; N -0.851 0.918 1.602; C -0.601 0.825 3.015; H -2.003 1.969 0.188; H -1.566 2.913 1.614; H -2.826 1.668 1.720; H -1.505 0.531 3.567; H 0.169 0.079 3.217; H -0.264 1.784 3.435; C -2.656 -1.736 -0.275; N -1.360 -1.318 -0.739; C -1.003 -1.904 -2.009; H -2.700 -2.824 -0.126; H -3.449 -1.476 -0.991; H -2.891 -1.258 0.677; H -0.020 -1.550 -2.345; H -0.946 -3.000 -1.953; H -1.722 -1.647 -2.800; C 1.799 -2.498 0.815; N 1.577 -1.083 0.687; C 2.731 -0.298 1.056; H 2.639 -2.838 0.192; H 2.033 -2.778 1.852; H 0.908 -3.052 0.513; H 2.536 0.775 0.928; H 3.009 -0.449 2.109; H 3.609 -0.539 0.441"}}, {"species": "HNMe2", "name": "dimethylamine", "formula": "C2H7N", "smiles": "CNC", "spin": "singlet"}], "run_times": ["search over shapes, conformers and spins, with the learned potential OrbMol-v2, 4 runs (2 to 37 atoms): 10 to 387 s each on 4 vCPUs (AMD EPYC).", "PBE0-D3(BJ) relaxations and vibrations, in the DFT code, 2 runs (29 to 37 atoms): 170 to 526 s each on 16 vCPUs (AMD EPYC).", "single points in four functionals, with PBE0's charges and bond orders, in the DFT code, 3 runs (29 to 39 atoms): 101 to 222 s each on 16 vCPUs (AMD EPYC).", "PBE0-D3(BJ) relaxations and vibrations, in the DFT code, 2 runs (2 to 10 atoms): 4 to 17 s each on 4 vCPUs (AMD EPYC).", "single points in four functionals, with PBE0's charges and bond orders, in the DFT code, 2 runs (2 to 10 atoms): 9 to 28 s each on 4 vCPUs (AMD EPYC).", "PBE0 single points without and with spin–orbit coupling, in the DFT code, 2 runs (37 to 39 atoms): 14 to 16 s each on 16 vCPUs (AMD EPYC).", "CCSD(T) in a triple-zeta basis, and MP2 in a quadruple-zeta one, in the DFT code, 2 runs (29 to 37 atoms): 58 to 71 s each on one H200.", "PBE0 single points without and with spin–orbit coupling, in the DFT code, 2 runs (2 to 10 atoms): 3 to 4 s each on 4 vCPUs (AMD EPYC).", "CCSD(T) in a triple-zeta basis, and MP2 in a quadruple-zeta one, in the DFT code (2 atoms): 3 s on 4 vCPUs (AMD EPYC).", "PBE0 single points without and with spin–orbit coupling, in the DFT code (29 atoms): 18 s on 8 vCPUs (AMD EPYC).", "CCSD(T) in a triple-zeta basis, and MP2 in a quadruple-zeta one, in the DFT code (10 atoms): 11 s on 8 vCPUs (AMD EPYC).", "search for the saddle point, with the learned potential OrbMol-v2 (39 atoms): 1,891 s on 4 vCPUs (AMD EPYC).", "PBE0-D3(BJ) saddle search and vibrations, in the DFT code (39 atoms): 241 s on 16 vCPUs (AMD EPYC).", "CCSD(T) in a triple-zeta basis, and MP2 in a quadruple-zeta one, in the DFT code (39 atoms): 142 s on one H100."]}